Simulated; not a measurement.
{"material": "amorphous SiO₂/largely crystalline HfO₂ with an oxide layer of 50% Po and 50% Ti", "family": "dipole layers between amorphous silica and largely crystalline hafnia", "design": {"dopant": "Po", "codopant": "Ti", "share": 50}, "added_cations_1e14_per_cm2": {"Po": 3.63, "Ti": 3.63}, "method": "Learned potentials made this structure. NEP89 quenched the two films, and PET-MAD relaxed them, and then, with every mass set to 25 u, melted the middle of the stack at 5000 K, held it at 3200 K for 4.5 ps, cooled it to 1400 K in 9 ps and then to 100 K, and relaxed it. r²SCAN at 500 eV (PAW, Γ point, dipole correction) then relaxed it for up to 12 steps, towards 0.12 eV/Å. Atoms tagged 0 stayed where the potentials put them, and those tagged 2 moved as one body. The undoped stacks' and crystalline oxides' values were calculated beforehand in the DFT code, with the same PAW files. A threshold shift is the vacuum step of a blank, which is the same stack with a layer of HfO₂, less this stack's.", "check_against_measurements": "This method missed its check: for six elements, differences between mean shifts were 0.32 V off, where 0.25 was allowed and predicting no change gives 0.44. That supports a large change's direction, and not its size. The other quantities are unchecked. No measured shift was compared for Po. Measured with Ti alone, in other stacks: about +0.25 V for 1 nm of its oxide (Maeng et al., Applied Physics Letters 96, 082905, 2010).", "limits": "There is no silicon channel, gate metal or fixed charge, and the layer was put at the interface by hand. The potentials have no explicit long-range electrostatics. PET-MAD's energies favour large dipoles more than r²SCAN's do, so it probably exaggerates differences between layers. The slab's free faces can set its gap. The melt's height is fixed by an assumed volume for each oxide, which the added thickness mostly repeats.", "note": "This is one small glass. Its step scatters from glass to glass by 0.6 to 1.2 V, depending on the layer, so only the mean of many is a prediction. A state's shares are as the DFT code divides it among the atoms, and another division would give other shares.", "zero_of_the_shifts": "The blank only adds HfO₂ to HfO₂, which should shift nothing, yet its vacuum step lies 0.26 ± 0.05 V from that of the stack with no layer, for an unknown cause. So the zero of these shifts is unsure by about that much, and those from the blank were mostly more negative than the measured ones.", "threshold_shift_of_all_cells_V": {"mean": -0.823, "standard_error": 0.069, "cells": 125, "mean_from_the_stack_with_no_layer": -0.55}, "r2SCAN": {"vacuum_step_hafnia_less_silica_eV": 0.653, "slab_gap_eV": 2.084, "highest_filled_state_shares": {"O": 0.92, "Si": 0.0, "Hf": 0.08, "Po": 0.0, "Ti": 0.0}, "lowest_empty_state_shares": {"O": 0.35, "Si": 0.04, "Hf": 0.0, "Po": 0.23, "Ti": 0.38}, "threshold_shift_V": -2.43, "largest_force_left_eV_per_angstrom": 1.16, "dopants": {"Po": {"effective_coordination_number": 3.45, "oxygen_bond_angstrom": 2.074, "share_of_its_oxygens_on_Si": 0.56, "share_of_its_oxygens_on_Hf": 0.56}, "Ti": {"effective_coordination_number": 4.37, "oxygen_bond_angstrom": 1.863, "share_of_its_oxygens_on_Si": 0.21, "share_of_its_oxygens_on_Hf": 0.74}}, "Si_O_Si_bridges": 40, "oxygens_on_one_Si": 18, "O_O_bonds": 0}, "structure_from_the_learned_potentials": {"cell_angstrom": [10.5, 10.5, 30.0], "elements": "O O Si O Si Si Si O O O O Si O O O O O O O Si O Si O Si O Si Si O O Si O Si O O O O O Si O O Si O Si Si O O Si O O O O Si Si O O O Si O Si O O O O O O O O Si O Si Si O O O O O Hf O O Hf Hf Hf O O Hf O O O O O Hf O O Hf Hf Hf Hf O O O O O Hf O Hf O O O Hf O O O O O O O Hf Hf Hf Hf Hf O Hf Hf O O O O O O Hf O O Hf O O O Hf O O Hf O O O O O O O O Po O O O Ti Po Po O Ti O O O O Po O O Ti Ti O", "tags": "101011100100100101101010100100100100001110111010000001001110011101100010112121111111211222211212121111211221211222221111112121111111211112211111111111111111111111111111", "positions_angstrom": [[0.753, 8.074, 12.802], [4.858, 1.587, 7.868], [5.213, 7.066, 9.742], [4.294, 5.002, 6.947], [8.218, 4.513, 12.711], [1.962, 8.869, 13.593], [6.032, 5.393, 14.569], [9.667, 4.363, 6.351], [8.791, 8.791, 8.494], [3.342, 8.23, 13.069], [9.619, 6.216, 8.014], [8.195, 3.984, 6.972], [4.672, 6.634, 11.221], [8.882, 0.385, 5.4], [7.023, 5.058, 6.616], [8.127, 4.821, 11.068], [2.601, 3.229, 6.135], [3.663, 1.564, 10.302], [6.024, 3.407, 10.174], [2.325, 1.642, 6.236], [5.214, 4.608, 18.647], [7.65, 1.052, 6.246], [4.909, 6.442, 13.95], [9.894, 7.629, 8.751], [2.664, 1.344, 16.158], [5.708, 5.776, 7.204], [1.197, 8.036, 6.475], [1.735, 4.226, 14.24], [0.794, 8.129, 8.072], [0.125, 5.529, 6.921], [6.188, 8.351, 9.941], [8.999, 10.402, 8.5], [2.305, 1.253, 7.839], [7.337, 5.579, 13.558], [0.942, 1.291, 5.493], [7.701, 0.554, 7.798], [5.988, 5.991, 8.791], [3.509, 1.893, 8.746], [7.059, 0.008, 11.324], [1.209, 5.616, 11.884], [4.707, 7.424, 12.724], [0.524, 9.231, 5.622], [5.953, 9.354, 11.231], [3.495, 4.253, 18.398], [5.946, 8.472, 12.585], [8.339, 3.732, 8.569], [0.843, 4.342, 12.909], [3.242, 3.494, 8.755], [4.696, 9.592, 7.312], [5.389, 7.23, 6.542], [7.774, 2.646, 6.193], [4.857, 0.524, 6.611], [4.173, 8.086, 7.219], [9.765, 4.561, 13.178], [3.883, 7.493, 8.713], [3.593, 0.827, 5.627], [7.666, 3.617, 10.076], [5.947, 1.763, 16.371], [0.883, 7.154, 11.451], [1.544, 5.079, 7.581], [6.196, 0.616, 5.712], [7.576, 0.507, 14.776], [1.109, 2.877, 12.145], [10.175, 7.36, 10.352], [0.556, 6.672, 5.854], [9.32, 0.108, 10.029], [7.779, 4.34, 18.112], [10.387, 0.167, 5.98], [2.803, 8.039, 6.359], [2.924, 4.26, 7.35], [8.463, 0.81, 11.2], [10.269, 0.291, 7.59], [4.873, 2.682, 21.392], [8.36, 1.017, 21.796], [5.921, 4.455, 22.776], [7.905, 3.34, 15.434], [1.646, 6.202, 23.753], [4.829, 6.201, 21.362], [4.857, 9.683, 21.149], [1.317, 6.505, 19.998], [9.198, 3.491, 16.812], [5.474, 9.382, 18.861], [8.31, 2.241, 10.54], [8.269, 7.96, 21.775], [9.331, 0.953, 23.531], [8.129, 1.522, 17.758], [7.327, 2.649, 20.105], [5.919, 0.955, 22.784], [8.117, 2.703, 23.878], [2.976, 7.953, 23.715], [6.809, 6.207, 22.158], [6.292, 5.756, 16.1], [7.38, 9.947, 20.15], [1.646, 9.699, 23.757], [3.836, 7.935, 21.81], [6.81, 2.704, 22.159], [1.322, 2.806, 19.998], [8.115, 6.197, 23.874], [9.883, 6.259, 19.155], [9.976, 8.629, 16.293], [1.725, 10.487, 13.36], [0.225, 8.09, 20.61], [9.333, 4.453, 23.518], [4.835, 7.392, 17.83], [8.967, 4.519, 19.892], [2.972, 0.951, 23.704], [10.395, 2.695, 22.815], [5.349, 3.939, 14.217], [6.81, 9.705, 22.162], [8.374, 4.298, 21.819], [2.37, 6.215, 21.842], [8.115, 9.699, 23.884], [10.394, 6.2, 22.818], [10.393, 9.699, 22.826], [5.919, 7.955, 22.785], [0.606, 4.448, 24.591], [3.934, 4.437, 21.877], [3.848, 0.965, 21.815], [8.549, 8.108, 19.718], [2.011, 3.21, 16.022], [6.138, 2.703, 18.317], [3.13, 3.974, 20.038], [9.331, 7.953, 23.527], [8.854, 1.019, 19.754], [2.974, 4.455, 23.703], [3.912, 9.77, 17.623], [1.191, 7.444, 17.934], [2.34, 9.827, 21.884], [9.644, 9.73, 19.081], [2.761, 8.171, 20.061], [6.491, 6.165, 18.131], [1.477, 10.411, 17.987], [0.606, 0.953, 24.6], [6.596, 2.265, 14.378], [4.099, 2.734, 17.876], [2.801, 0.99, 19.825], [9.857, 2.849, 19.01], [1.645, 2.7, 23.751], [0.605, 7.947, 24.598], [5.362, 0.933, 18.931], [1.214, 9.736, 19.978], [0.504, 4.572, 20.566], [1.953, 8.803, 15.216], [2.353, 2.613, 21.897], [0.293, 1.023, 20.496], [4.368, 9.743, 11.062], [10.077, 5.304, 16.499], [7.469, 5.871, 20.206], [5.242, 1.593, 12.775], [0.697, 10.272, 16.116], [8.234, 7.273, 17.771], [2.86, 5.846, 18.688], [1.832, 3.447, 18.084], [0.791, 1.069, 12.219], [3.084, 6.915, 16.922], [4.609, 3.048, 11.667], [0.196, 2.428, 16.032], [7.225, 0.432, 16.513], [2.187, 7.769, 10.667], [1.327, 0.18, 10.736], [6.698, 9.455, 17.299], [6.467, 7.791, 19.525], [2.732, 9.539, 9.862], [7.596, 3.039, 12.831], [9.507, 0.793, 12.44], [9.974, 6.956, 17.22], [3.391, 0.915, 17.966], [3.37, 4.78, 16.64]]}, "structure_after_r2SCAN": {"cell_angstrom": [10.5, 10.5, 30.0], "elements": "O O Si O Si Si Si O O O O Si O O O O O O O Si O Si O Si O Si Si O O Si O Si O O O O O Si O O Si O Si Si O O Si O O O O Si Si O O O Si O Si O O O O O O O O Si O Si Si O O O O O Hf O O Hf Hf Hf O O Hf O O O O O Hf O O Hf Hf Hf Hf O O O O O Hf O Hf O O O Hf O O O O O O O Hf Hf Hf Hf Hf O Hf Hf O O O O O O Hf O O Hf O O O Hf O O Hf O O O O O O O O Po O O O Ti Po Po O Ti O O O O Po O O Ti Ti O", "tags": "101011100100100101101010100100100100001110111010000001001110011101100010112121111111211222211212121111211221211222221111112121111111211112211111111111111111111111111111", "positions_angstrom": [[0.614, 8.056, 12.767], [4.858, 1.587, 7.868], [5.193, 7.06, 9.75], [4.294, 5.002, 6.947], [7.79, 4.455, 12.612], [1.765, 8.857, 13.62], [5.578, 5.229, 14.475], [9.667, 4.363, 6.351], [8.791, 8.791, 8.494], [3.199, 8.333, 13.09], [9.619, 6.216, 8.014], [8.195, 3.984, 6.972], [4.568, 6.652, 11.198], [8.882, 0.385, 5.4], [7.023, 5.058, 6.616], [7.761, 4.845, 10.997], [2.601, 3.229, 6.135], [3.535, 1.428, 10.252], [5.959, 3.182, 9.975], [2.325, 1.642, 6.236], [4.448, 4.312, 18.562], [7.65, 1.052, 6.246], [4.553, 6.353, 13.852], [9.894, 7.629, 8.751], [1.999, 0.95, 16.102], [5.708, 5.776, 7.204], [1.197, 8.036, 6.475], [1.188, 3.994, 14.264], [0.794, 8.129, 8.072], [0.125, 5.529, 6.921], [6.187, 8.324, 9.994], [8.999, 10.402, 8.5], [2.305, 1.253, 7.839], [6.958, 5.468, 13.552], [0.942, 1.291, 5.493], [7.701, 0.554, 7.798], [5.988, 5.991, 8.791], [3.509, 1.893, 8.746], [6.952, 0.021, 11.324], [0.88, 5.548, 11.949], [4.517, 7.45, 12.708], [0.524, 9.231, 5.622], [5.883, 9.318, 11.283], [2.727, 3.981, 18.329], [5.84, 8.416, 12.628], [8.339, 3.732, 8.569], [0.454, 4.198, 12.857], [3.242, 3.494, 8.755], [4.696, 9.592, 7.312], [5.389, 7.23, 6.542], [7.774, 2.646, 6.193], [4.857, 0.524, 6.611], [4.173, 8.086, 7.219], [9.334, 4.283, 13.017], [3.883, 7.493, 8.713], [3.593, 0.827, 5.627], [7.54, 3.565, 10.002], [5.308, 1.703, 16.192], [0.761, 7.103, 11.458], [1.544, 5.079, 7.581], [6.196, 0.616, 5.712], [6.972, 0.248, 14.81], [0.845, 2.813, 12.019], [10.082, 7.346, 10.339], [0.556, 6.672, 5.854], [9.223, 0.171, 10.029], [7.032, 3.954, 17.927], [10.387, 0.167, 5.98], [2.803, 8.039, 6.359], [2.924, 4.26, 7.35], [8.36, 0.822, 11.222], [10.269, 0.291, 7.59], [4.085, 2.325, 21.254], [7.542, 0.687, 21.682], [5.102, 4.109, 22.669], [7.556, 3.134, 15.118], [0.827, 5.856, 23.646], [4.019, 5.859, 21.252], [4.069, 9.34, 20.988], [0.475, 6.165, 19.959], [8.624, 3.173, 16.738], [4.722, 8.991, 18.779], [8.301, 2.315, 10.674], [7.439, 7.589, 21.665], [8.512, 0.607, 23.424], [7.384, 1.138, 17.67], [6.544, 2.318, 19.972], [5.1, 0.609, 22.676], [7.298, 2.357, 23.77], [2.156, 7.607, 23.607], [5.99, 5.862, 22.051], [5.729, 5.451, 16.03], [6.595, 9.639, 20.03], [0.827, 9.353, 23.649], [3.026, 7.584, 21.725], [5.99, 2.358, 22.051], [0.556, 2.473, 19.901], [7.296, 5.851, 23.766], [9.044, 5.926, 19.119], [9.446, 8.294, 16.123], [1.516, 10.479, 13.423], [-0.592, 7.778, 20.565], [8.514, 4.108, 23.411], [4.133, 7.022, 17.777], [8.164, 4.15, 19.795], [2.152, 0.605, 23.597], [9.575, 2.349, 22.707], [4.904, 3.797, 13.996], [5.99, 9.359, 22.054], [7.558, 3.953, 21.712], [1.571, 5.869, 21.749], [7.295, 9.353, 23.776], [9.574, 5.855, 22.71], [9.574, 9.353, 22.719], [5.099, 7.609, 22.678], [-0.213, 4.102, 24.483], [3.136, 4.088, 21.79], [3.043, 0.626, 21.742], [7.857, 7.811, 19.642], [1.457, 2.883, 16.006], [5.374, 2.463, 18.22], [2.362, 3.624, 19.938], [8.512, 7.607, 23.419], [8.086, 0.682, 19.66], [2.154, 4.109, 23.595], [3.027, 9.296, 17.691], [0.377, 7.174, 17.972], [1.548, 9.497, 21.777], [8.89, 9.409, 18.967], [1.945, 7.828, 19.98], [5.789, 5.842, 18.083], [0.662, 10.168, 17.881], [-0.214, 0.607, 24.493], [6.145, 2.023, 14.378], [3.298, 2.455, 17.732], [2.057, 0.677, 19.716], [9.104, 2.518, 18.872], [0.826, 2.354, 23.644], [-0.214, 7.602, 24.491], [4.624, 0.571, 18.582], [0.449, 9.391, 19.866], [-0.302, 4.208, 20.489], [1.525, 8.665, 15.21], [1.567, 2.273, 21.792], [-0.472, 0.693, 20.393], [4.307, 9.642, 11.061], [9.411, 5.032, 16.448], [6.578, 5.396, 20.065], [4.941, 1.369, 12.726], [0.069, 10.007, 16.027], [7.514, 7.035, 17.674], [2.075, 5.557, 18.688], [1.039, 3.211, 17.984], [0.631, 1.008, 12.221], [2.304, 6.677, 16.989], [4.761, 3.006, 11.72], [-0.382, 2.132, 15.928], [6.383, 0.122, 16.508], [2.08, 7.701, 10.672], [1.162, 0.033, 10.793], [5.848, 9.073, 17.117], [5.783, 7.454, 19.462], [2.626, 9.52, 9.914], [6.887, 3.059, 12.567], [9.342, 0.734, 12.501], [9.234, 6.707, 17.12], [2.683, 0.541, 17.916], [2.651, 4.591, 16.605]]}, "run_times": ["melt and quench of 2 cells with the learned potential PET-MAD, 64 runs (168 atoms): 2,137 to 4,847 s each on 4 vCPUs (AMD EPYC, Intel Xeon).", "r²SCAN relaxation, 127 runs (168 atoms): 443 to 2,405 s each on 16 vCPUs (AMD EPYC, Intel Xeon).", "HSE06 single point, 4 runs (168 atoms): 873 to 1,854 s each on 16 vCPUs (AMD EPYC, Intel Xeon)."]}